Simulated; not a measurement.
{"formula": "AcBeNpN3", "space_group": "P2_1/m", "property": "band gap", "method": {"name": "HSE06, without phonons or spin–orbit coupling", "program": "dft", "known_error": "We have no test on such magnets, and in our tests on four magnetic dioxides of actinides HSE06 missed the measured gap by 0.3 eV on average."}, "notes": ["Whether the gap is direct is judged in the zone of the magnetic cell, which is twice as large as the crystal's primitive cell and folds its bands.", "HSE06 with spin–orbit coupling isn't set up here for magnets.", "Spin–orbit coupling, which is left out, splits a partly filled f shell, and may change this gap markedly.", "The remaining notes are on the crystal's structure and ground state.", "A partly filled 5f shell has several states in r²SCAN, and a calculation can end in one that is up to 0.1 eV per atom above the lowest, with another gap and another ranking of the magnetic orders. In our tests, r²SCAN's volumes for metals with moments on uranium, plutonium or americium ran from 6% too small to 15% too large.", "The ground state's moments on neptunium are the spins alone, without the orbital moments that spin–orbit coupling brings. The real moments on neptunium, and their order, may be quite different, and in many such metals they vanish.", "DFT can miss strong correlation in the 5f bands of neptunium, so the real states at the Fermi level may be quite different.", "r²SCAN can give a metal moments that are too large, or that the real one lacks, and can choose the wrong order."], "caution": "The crystal's structure or ground state is in some doubt; see the notes after the results.", "structure": {"cell": {"a": 7.181, "b": 3.486, "c": 7.485, "beta": 103.07}, "sites": [["Be", "2e", 0.1031, 0.25, 0.0679], ["Ac", "2e", 0.7261, 0.25, 0.1833], ["Np", "2e", 0.6777, 0.25, 0.6623], ["N", "2e", 0.3451, 0.25, 0.1239], ["N", "2e", 0.3528, 0.25, 0.5689], ["N", "2e", 0.9817, 0.25, 0.8486]], "relaxed_in": "r²SCAN", "starting_structure": "a calculated one from the Alexandria database"}, "values": {"band_gap_eV": 0.85, "gap_type": "direct", "least_direct_gap_eV": 0.85, "band_gap_with_spin_orbit_eV": null}, "ground_state": {"method": "r²SCAN", "program": "dft", "energy_above_hull_meV_per_atom": 38, "band_gap_eV": 0.0, "band_gap_with_spin_orbit_eV": 0.0, "magnetic_order": "antiferromagnetic"}, "notes_on_the_results": {"notes": ["The structure was relaxed as a metal's, since r²SCAN leaves it no gap.", "The remaining notes are on the crystal's structure and ground state.", "Against the structure on which the magnetic orders were first compared, the lowest one's relaxation shifts atoms by up to 0.04 Å.", "The ground state's bands, in r²SCAN, touch or overlap only slightly, and that functional can close a real gap.", "Spin–orbit coupling takes the ground state's density of states at the Fermi level from 0.03 to 0.07 per eV per atom."]}, "run_times": {"this_property": ["HSE06 single point with band energies, 3 runs (24 atoms, 18 k-points, spin-polarised): from 13 min (bands at 2 k-points) to 20 min (bands at 7 k-points) on 32 vCPUs (AMD EPYC), summing to 48 min.", "PBEsol+U single point, with its SCF unconverged (24 atoms, 8 k-points, spin-polarised): 3.7 min on 4 vCPUs (AMD EPYC).", "PBEsol+U single point, 2 runs (24 atoms, 8 k-points, spin-polarised): 1.8 to 3.3 min each on 4 vCPUs (AMD EPYC).", "PBEsol+U search for the lowest filling of the orbitals (24 atoms, 8 k-points, spin-polarised, light settings): 5.0 min on 4 vCPUs (AMD EPYC).", "Together these used 27 vCPU-hours."]}}